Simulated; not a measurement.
{"material": "amorphous Ti₀.₆Ga₀.₄O₁.₃₁N₀.₃₃ on GaN", "family": "amorphous insulators on GaN and silicon carbide", "design": {"channel": "GaN", "host": "Ti", "guest": "Ga", "share": 0.4, "nitrogen": 0.2}, "what": "one cell of amorphous Ti₀.₆Ga₀.₄O₁.₃₁N₀.₃₃", "formula": "Ga17Ti26N15O55", "method": "Quenched from the melt with the learned potential PET-MAD, which also gave the vibrations, and relaxed with its cell in r²SCAN (our DFT code). The gap with vibrations is from one snapshot, so its difference from the gap at rest is noisy. A gap is at Γ. It passes over one filled level for every 20 anions, and up to as many empty ones that are spread over fewer than ten atoms. The optical permittivity is from r²SCAN in VASP.", "check_against_measurements": {"summary": "Barriers for holes were compared with 18 photoemission values from three groups, mostly of simple oxides on GaN. A change of insulator within one group's values was 0.63 eV off, against 1.03 eV for predicting no change, but among the metal oxides alone it was hardly better than predicting no change. Barriers for electrons failed the same check (1.6 eV off, no better than no change), and oxynitrides, the interface's own dipole and the other properties are unchecked.", "properties": {"barrier for holes": {"bar": "missed, with an error in a change of 0.63 eV, where 0.5 was allowed and predicting no change gives 1.03", "least_change_taken_as_resolved": "0.65 eV"}}, "failed": {"barrier for electrons": "an error in a change of 1.63 eV, against a bar of 0.50 and 1.60 for predicting no change"}}, "known_limit": "Against 12 measured cases on GaN and SiC, ten of this method's conduction edges were within about 0.8 eV, as often high as low. MgO's was about 3 eV too low, and that of an oxide of Al and Ti 1.5 eV too high. So a change in the barrier for electrons between insulators was no better than predicting none.", "caveats": ["By our own rule, a cell is partly crystallised if its cations' strongest Bragg peak is over half a perfect crystal's. Glassy ones have 0.15 to 0.4 of it, and some lie between.", "The hybrid's gaps of these glasses can miss those of real films by about 2 eV either way. Silica's is 9.9 eV against a measured 8.9 (Afanas'ev and Stesmans, 2000), and MgO's barriers on GaN are 2.3 eV for holes and 0.1 for electrons, against a measured 1.2 and 2.8 (Supardan and colleagues, 2019)."], "quench_ps": 15.0, "partly_crystallised": false, "density_g_cm3": 4.1, "optical_permittivity_zz": 4.79, "gap_ev": {"r2scan": 2.882, "hse06": 3.925, "dielectric_dependent_pbe0": 4.329, "dielectric_dependent_pbe0_with_vibrations": 4.238}, "cations": {"Ga": {"anions_around": 4.0, "median_bond_angstrom": 1.883}, "Ti": {"anions_around": 5.231, "median_bond_angstrom": 1.927}}, "largest_force_left_ev_angstrom": 0.036, "structure_from_learned_potential": {"lattice_angstrom": [[11.253, 0.0, 0.0], [0.0, 11.253, 0.0], [0.0, 0.0, 11.253]], "sites_fractional": [["Ti", 0.1614, 0.9093, 0.7011], ["Ga", 0.4223, 0.0523, 0.1109], ["Ti", 0.4361, 0.9305, 0.598], ["O", 0.8587, 0.9776, 0.964], ["O", 0.3166, 0.1053, 0.2263], ["O", 0.1527, 0.8744, 0.5237], ["Ti", 0.9857, 0.8314, 0.5325], ["Ti", 0.6243, 0.7355, 0.7191], ["O", 0.918, 0.1028, 0.2604], ["Ti", 0.4926, 0.5758, 0.5147], ["O", 0.3035, 0.0168, 0.6684], ["O", 0.5872, 0.4495, 0.4655], ["Ti", 0.309, 0.5612, 0.2676], ["Ti", 0.0142, 0.5013, 0.1822], ["Ti", 0.2028, 0.4534, 0.684], ["N", 0.4829, 0.7531, 0.8152], ["N", 0.5808, 0.4418, 0.1709], ["N", 0.3736, 0.7744, 0.5828], ["O", 0.6401, 0.55, 0.948], ["O", 0.2483, 0.5532, 0.8259], ["O", 0.171, 0.5009, 0.1678], ["O", 0.1233, 0.0047, 0.8355], ["Ti", 0.7268, 0.0664, 0.988], ["N", 0.7543, 0.6451, 0.3112], ["O", 0.8267, 0.3477, 0.7065], ["N", 0.3495, 0.9314, 0.0199], ["N", 0.3587, 0.5935, 0.1073], ["O", 0.1405, 0.93, 0.2417], ["Ti", 0.3599, 0.2873, 0.9288], ["Ti", 0.1479, 0.1754, 0.7874], ["O", 0.4569, 0.9975, 0.4598], ["O", 0.5322, 0.9752, 0.2117], ["O", 0.6155, 0.677, 0.5452], ["Ti", 0.0804, 0.6387, 0.8391], ["Ga", 0.0139, 0.5126, 0.4959], ["O", 0.8405, 0.5386, 0.1301], ["O", 0.0897, 0.1352, 0.6358], ["Ti", 0.8638, 0.2832, 0.8471], ["Ti", 0.1646, 0.0834, 0.2401], ["Ti", 0.7997, 0.5616, 0.9695], ["Ga", 0.5787, 0.2761, 0.1575], ["Ga", 0.5613, 0.0506, 0.3512], ["Ti", 0.0166, 0.1439, 0.4955], ["O", 0.7351, 0.1731, 0.8622], ["O", 0.5942, 0.8854, 0.6336], ["O", 0.0536, 0.5125, 0.7148], ["O", 0.5516, 0.2097, 0.3107], ["Ga", 0.8411, 0.5167, 0.7049], ["O", 0.0198, 0.7815, 0.9091], ["O", 0.9074, 0.2551, 0.498], ["Ti", 0.2517, 0.5123, 0.0084], ["Ga", 0.7643, 0.6556, 0.4738], ["N", 0.7811, 0.3526, 0.3229], ["N", 0.2694, 0.2996, 0.7495], ["O", 0.8315, 0.4009, 0.9446], ["Ga", 0.7315, 0.9445, 0.5661], ["Ga", 0.0905, 0.2643, 0.0277], ["O", 0.9426, 0.822, 0.33], ["Ga", 0.854, 0.2493, 0.2125], ["Ti", 0.7782, 0.3547, 0.4853], ["N", 0.8471, 0.5187, 0.5368], ["Ga", 0.4692, 0.8763, 0.9231], ["O", 0.1294, 0.3955, 0.5333], ["O", 0.0878, 0.5601, 0.9768], ["O", 0.6524, 0.2473, 0.5396], ["O", 0.1346, 0.1852, 0.3808], ["O", 0.5772, 0.7093, 0.122], ["O", 0.4739, 0.2035, 0.0491], ["N", 0.0265, 0.2443, 0.8731], ["Ti", 0.8462, 0.7218, 0.1999], ["O", 0.7116, 0.9998, 0.406], ["Ti", 0.8557, 0.9694, 0.3208], ["Ga", 0.2392, 0.3151, 0.4313], ["N", 0.3717, 0.2629, 0.5129], ["O", 0.0076, 0.6797, 0.1728], ["O", 0.4586, 0.5427, 0.6877], ["O", 0.5795, 0.33, 0.7701], ["O", 0.7718, 0.8837, 0.1994], ["Ti", 0.2247, 0.719, 0.4996], ["O", 0.7251, 0.1869, 0.118], ["Ga", 0.6218, 0.8626, 0.1285], ["Ga", 0.5153, 0.2998, 0.4478], ["O", 0.4353, 0.4494, 0.9322], ["Ga", 0.0993, 0.7772, 0.2672], ["N", 0.2155, 0.6893, 0.3403], ["Ga", 0.213, 0.0064, 0.9716], ["O", 0.3093, 0.4106, 0.3237], ["O", 0.8942, 0.6074, 0.835], ["N", 0.2387, 0.343, 0.0148], ["O", 0.0493, 0.6749, 0.5231], ["Ti", 0.3451, 0.6854, 0.7282], ["O", 0.0058, 0.4898, 0.3346], ["O", 0.9928, 0.873, 0.6829], ["Ti", 0.6509, 0.1832, 0.6954], ["O", 0.7501, 0.8017, 0.7879], ["O", 0.9424, 0.9974, 0.4722], ["O", 0.7606, 0.0703, 0.6593], ["N", 0.2008, 0.7661, 0.7652], ["Ti", 0.554, 0.4774, 0.8066], ["O", 0.8089, 0.7322, 0.0244], ["N", 0.6078, 0.9541, 0.9841], ["Ga", 0.3628, 0.1845, 0.6545], ["O", 0.9842, 0.326, 0.1392], ["O", 0.1218, 0.1064, 0.079], ["Ga", 0.7144, 0.4926, 0.2551], ["O", 0.2663, 0.5753, 0.588], ["O", 0.8156, 0.8038, 0.5349], ["O", 0.2845, 0.1418, 0.8998], ["Ti", 0.5208, 0.5643, 0.075], ["O", 0.6832, 0.5699, 0.7345], ["O", 0.4306, 0.6133, 0.3771], ["Ti", 0.8701, 0.8262, 0.9017], ["O", 0.5093, 0.1101, 0.6941]]}, "structure_after_r2scan": {"lattice_angstrom": [[11.139, -0.058, -0.009], [-0.058, 10.958, -0.217], [-0.009, -0.217, 11.684]], "sites_fractional": [["Ti", 0.1812, 0.9017, 0.6874], ["Ga", 0.413, 0.0449, 0.1129], ["Ti", 0.4414, 0.9497, 0.5997], ["O", 0.8571, 0.987, 0.9753], ["O", 0.3097, 0.1095, 0.222], ["O", 0.1622, 0.8718, 0.5095], ["Ti", 0.9973, 0.8309, 0.5254], ["Ti", 0.6282, 0.7411, 0.7195], ["O", 0.9222, 0.1013, 0.2606], ["Ti", 0.4889, 0.5591, 0.5239], ["O", 0.3053, 0.0363, 0.6635], ["O", 0.5867, 0.4522, 0.4444], ["Ti", 0.3044, 0.5606, 0.2653], ["Ti", 0.0114, 0.4965, 0.1912], ["Ti", 0.201, 0.4559, 0.6893], ["N", 0.489, 0.7455, 0.8146], ["N", 0.5747, 0.4365, 0.1721], ["N", 0.3552, 0.7991, 0.6042], ["O", 0.6458, 0.5405, 0.9495], ["O", 0.2481, 0.5536, 0.8243], ["O", 0.1691, 0.5041, 0.1641], ["O", 0.1318, 0.0004, 0.8197], ["Ti", 0.7195, 0.0695, 0.9841], ["N", 0.7524, 0.6426, 0.3211], ["O", 0.8211, 0.3426, 0.7165], ["N", 0.3422, 0.9252, 0.0134], ["N", 0.3618, 0.596, 0.1136], ["O", 0.13, 0.9355, 0.2368], ["Ti", 0.3626, 0.286, 0.9319], ["Ti", 0.1533, 0.1711, 0.78], ["O", 0.4559, 0.9971, 0.4586], ["O", 0.5223, 0.9645, 0.2097], ["O", 0.6101, 0.6706, 0.5519], ["Ti", 0.0799, 0.6452, 0.8425], ["Ga", 0.0126, 0.5074, 0.4948], ["O", 0.8354, 0.5317, 0.1371], ["O", 0.09, 0.1456, 0.6323], ["Ti", 0.8662, 0.2752, 0.8481], ["Ti", 0.1546, 0.0911, 0.2309], ["Ti", 0.8044, 0.5554, 0.9772], ["Ga", 0.574, 0.2671, 0.1614], ["Ga", 0.5588, 0.0369, 0.3475], ["Ti", 0.0226, 0.1496, 0.4951], ["O", 0.7307, 0.1676, 0.8586], ["O", 0.5973, 0.8904, 0.6334], ["O", 0.0484, 0.5164, 0.7187], ["O", 0.5498, 0.2001, 0.3086], ["Ga", 0.8434, 0.5145, 0.7075], ["O", 0.0146, 0.7945, 0.9053], ["O", 0.9072, 0.2606, 0.4968], ["Ti", 0.2529, 0.5189, 0.0083], ["Ga", 0.7604, 0.6533, 0.4788], ["N", 0.7788, 0.3468, 0.318], ["N", 0.2729, 0.305, 0.7525], ["O", 0.8435, 0.3907, 0.9529], ["Ga", 0.7346, 0.9467, 0.5622], ["Ga", 0.0889, 0.2602, 0.0211], ["O", 0.9396, 0.8189, 0.3313], ["Ga", 0.8542, 0.2441, 0.2091], ["Ti", 0.779, 0.3549, 0.4747], ["N", 0.8463, 0.5173, 0.5425], ["Ga", 0.4672, 0.8689, 0.9246], ["O", 0.1289, 0.394, 0.5362], ["O", 0.0957, 0.5776, 0.9779], ["O", 0.6532, 0.2568, 0.5377], ["O", 0.1358, 0.1862, 0.3801], ["O", 0.591, 0.6981, 0.1285], ["O", 0.4701, 0.1966, 0.0512], ["N", 0.0306, 0.2375, 0.8696], ["Ti", 0.8378, 0.716, 0.2066], ["O", 0.7107, 0.9971, 0.4077], ["Ti", 0.8569, 0.9689, 0.3237], ["Ga", 0.2405, 0.3194, 0.4319], ["N", 0.3766, 0.287, 0.5173], ["O", 0.0007, 0.6747, 0.1763], ["O", 0.4585, 0.5365, 0.6849], ["O", 0.576, 0.3337, 0.7757], ["O", 0.7694, 0.8824, 0.2055], ["Ti", 0.2397, 0.7109, 0.4874], ["O", 0.7224, 0.1836, 0.1162], ["Ga", 0.6235, 0.8594, 0.1264], ["Ga", 0.5187, 0.294, 0.4409], ["O", 0.433, 0.4576, 0.936], ["Ga", 0.0958, 0.7792, 0.2645], ["N", 0.2141, 0.6937, 0.3294], ["Ga", 0.2088, 0.0021, 0.9592], ["O", 0.3017, 0.4074, 0.318], ["O", 0.8907, 0.6021, 0.8447], ["N", 0.2374, 0.3452, 0.0117], ["O", 0.0617, 0.6697, 0.5125], ["Ti", 0.3402, 0.6893, 0.7279], ["O", 0.0079, 0.4814, 0.3374], ["O", 0.0115, 0.8709, 0.6699], ["Ti", 0.6617, 0.1959, 0.6896], ["O", 0.7549, 0.8106, 0.7911], ["O", 0.947, 0.0002, 0.4701], ["O", 0.7687, 0.0802, 0.6509], ["N", 0.2018, 0.7681, 0.7779], ["Ti", 0.5515, 0.4861, 0.8085], ["O", 0.8111, 0.7289, 0.0317], ["N", 0.6073, 0.9446, 0.9885], ["Ga", 0.3701, 0.2052, 0.652], ["O", 0.9866, 0.3193, 0.138], ["O", 0.1212, 0.1011, 0.0694], ["Ga", 0.7082, 0.4888, 0.259], ["O", 0.2655, 0.5804, 0.5985], ["O", 0.8203, 0.8037, 0.5372], ["O", 0.2888, 0.1404, 0.8942], ["Ti", 0.5223, 0.5553, 0.0747], ["O", 0.6827, 0.5728, 0.7363], ["O", 0.3944, 0.6198, 0.4161], ["Ti", 0.8619, 0.8278, 0.9147], ["O", 0.5162, 0.1193, 0.6797]]}, "run_times": ["r²SCAN and HSE06 on the channel's crystal in our DFT code (4 atoms): 11 s on 16 vCPUs (Intel Xeon).", "melt, quench and vibrations of the glass with PET-MAD, 6 runs (113 atoms): 3,117 to 3,287 s each on 4 vCPUs (AMD EPYC).", "r²SCAN relaxation of the glass in our DFT code, 6 runs (113 atoms): 217 to 838 s each on 16 vCPUs (AMD EPYC, Intel Xeon).", "levels of the glass in our DFT code, once with HSE06 and twice with dielectric-dependent PBE0, 6 runs (113 atoms): 338 to 875 s each on 16 vCPUs (AMD EPYC, Intel Xeon).", "melt and quench of the insulator on the channel with PET-MAD, 10 runs (295 atoms): 1,272 to 5,015 s each on 16 vCPUs (AMD EPYC).", "r²SCAN relaxation of the stack in our DFT code, 10 runs (385 atoms): 365 to 771 s each on 16 vCPUs (AMD EPYC, Intel Xeon)."]}